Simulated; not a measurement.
{"formula": "Cd5SeS4", "space_group": "R3m", "property": "Seebeck coefficient against doping and temperature", "of": {"carriers": "electrons"}, "method": {"name": "Boltzmann equation at a constant relaxation time, on r²SCAN's bands with spin–orbit coupling and without rVV10", "program": "The DFT code and BoltzTraP2 26.3.1", "known_error": "In our only tests with gaps over 1 eV in r²SCAN, on three oxides and TiCoSb, whose gaps reach 2.2 eV, it fell short of all 14 measured coefficients, typically by a third. Our checks add no k-points between the lines that a note describes, so a value can occasionally be off by several times what they show, above all where many bands cross near an edge, as in a supercell."}, "notes": ["Each mass is that of one parabolic band with as many electrons and the same conductivity or Seebeck coefficient.", "The values without an axis are for grains of all orientations side by side.", "While one sign of carrier conducts, the coefficient depends on how the relaxation time changes with energy, and not on its length. The second set of values has scattering in proportion to the density of states, which in doped crystals missed measurements by more, nearly always falling short, and sometimes had the wrong sign.", "The highest power factor is sought among the dopings of 10¹⁷ to 10²¹ per cm³ that give the coefficient the carriers' own sign, and leave the Fermi level within 0.5 eV of the gap.", "Doping only moves the Fermi level in the static crystal's bands, which is crude at 10²¹ per cm³. Phonon drag and polarons are left out, and whether the crystal can be so doped or so heated isn't calculated.", "The remaining notes are on the crystal's structure and ground state.", "The gap in r²SCAN+rVV10 is typically 20 to 30% too narrow, by our tests."], "caution": "Some of these results are doubtful; see the notes after them.", "values": {"net_doping_per_cm3": [1e+18, 1e+19, 1e+20, 1e+21], "seebeck_coefficient_microvolt_per_K": {"300 K": [-249, -92, -25, null], "600 K": [-340, -160, -50, null], "900 K": [-397, -209, -74, null]}, "seebeck_coefficient_with_scattering_by_density_of_states_microvolt_per_K": {"300 K": [-201, -56, -7, null], "600 K": [-285, -109, -16, null], "900 K": [-336, -151, -27, null]}, "seebeck_coefficient_by_axis_microvolt_per_K": {"a": {"300 K": [-249, -92, -25, null], "600 K": [-340, -160, -51, null], "900 K": [-397, -210, -76, null]}, "c": {"300 K": [-249, -92, -25, null], "600 K": [-341, -160, -49, null], "900 K": [-397, -209, -71, null]}}, "conductivity_over_relaxation_time_1e18_per_ohm_m_s": {"300 K": [0.18, 1.7, 12, null], "600 K": [0.17, 1.6, 12, null], "900 K": [0.15, 1.5, 11, null]}, "conductivity_over_relaxation_time_by_axis_1e18_per_ohm_m_s": {"a": {"300 K": [0.18, 1.7, 12, null], "600 K": [0.17, 1.6, 12, null], "900 K": [0.15, 1.5, 11, null]}, "c": {"300 K": [0.18, 1.7, 12, null], "600 K": [0.17, 1.6, 12, null], "900 K": [0.15, 1.5, 11, null]}}, "undoped_seebeck_coefficient_microvolt_per_K": {"600 K": -693, "900 K": -497}, "undoped_seebeck_coefficient_with_scattering_by_density_of_states_microvolt_per_K": {"600 K": -934, "900 K": -634}, "undoped_seebeck_coefficient_by_axis_microvolt_per_K": {"a": {"600 K": -563, "900 K": -411}, "c": {"600 K": -1021, "900 K": -708}}, "undoped_conductivity_over_relaxation_time_1e18_per_ohm_m_s": {"600 K": 7e-05, "900 K": 0.0044}, "undoped_conductivity_over_relaxation_time_by_axis_1e18_per_ohm_m_s": {"a": {"600 K": 7.5e-05, "900 K": 0.0047}, "c": {"600 K": 5.9e-05, "900 K": 0.0038}}, "undoped_carriers_of_each_sign_per_cm3": {"600 K": 350000000000000.0, "900 K": 2.4e+16}, "fermi_level_above_the_conduction_band_bottom_eV": {"300 K": [0.0, 0.1, 0.42, null], "600 K": [-0.07, 0.08, 0.41, null], "900 K": [-0.16, 0.04, 0.4, null]}, "conductivity_mass_in_electron_masses": {"300 K": [0.15, 0.17, 0.24, null], "600 K": [0.17, 0.18, 0.24, null], "900 K": [0.18, 0.19, 0.25, null]}, "seebeck_mass_in_electron_masses": {"300 K": [0.15, 0.15, 0.18, null], "600 K": [0.15, 0.16, 0.18, null], "900 K": [0.16, 0.16, 0.18, null]}, "highest_power_factor_over_relaxation_time_1e10_W_per_m_K2_s": {"300 K": 1.5, "600 K": 4.1, "900 K": 7.4}, "doping_at_that_power_factor_per_cm3": {"300 K": 5e+18, "600 K": 1e+19, "900 K": 3e+19}, "seebeck_coefficient_at_that_power_factor_microvolt_per_K": {"300 K": -136, "600 K": -135, "900 K": -136}, "gap_of_these_bands_eV": 1.11}, "structure": {"cell": {"a": 4.171, "c": 51.13}, "sites": [["Cd", "3a", 0, 0, 0], ["Cd", "3a", 0, 0, 0.1965], ["Cd", "3a", 0, 0, 0.3987], ["Cd", "3a", 0, 0, 0.5955], ["Cd", "3a", 0, 0, 0.7976], ["Se", "3a", 0, 0, 0.6471], ["S", "3a", 0, 0, 0.0494], ["S", "3a", 0, 0, 0.2461], ["S", "3a", 0, 0, 0.4483], ["S", "3a", 0, 0, 0.8472]], "relaxed_in": "r²SCAN+rVV10", "starting_structure": "a calculated one from the Alexandria database"}, "ground_state": {"method": "r²SCAN+rVV10", "program": "dft", "energy_above_hull_meV_per_atom": 7, "magnetic_order": "none"}, "notes_on_the_results": {"notes": ["The bands have a gap of 1.11 eV, against a gap of 1.21 eV without spin–orbit coupling.", "The sums count the calculated bands' states within 1.2 eV of the band edges, with BoltzTraP2's limit on the Fermi function's argument (fd._FD_XMAX) set to 60. For the second set, our script finds the mean squared velocity at each energy in bins of 0.005 meV, on up to eight randomly shifted k-meshes.", "BoltzTraP2 interpolated the bands from 370 k-points that symmetry leaves distinct, and misses further points near the edges by about 1 meV. The crystal's lattice planes lie up to 17.0 Å apart, so each k-point near a band edge was put on a line of 16 across the zone, at right angles to those planes. As a check, the sums were repeated with lines of half as many, and with a Fourier series that is smoother from one line to the next, each time with other random shifts. That changes the given tables of Seebeck coefficients and conductivities by 2% or less, with a coefficient's size taken as at least 86 μV/K and at most 500.", "The undoped values hang on the gap, and the coefficient above all on the assumption that electrons and holes have the same relaxation time. At 600 and 900 K they hold only for a perfect crystal, since a real one's defects can outnumber so few carriers. At 300 K so few carriers cross the gap that they aren't given.", "A null Seebeck coefficient at one doping is where the Fermi level would lie over 0.5 eV beyond the gap, which wasn't calculated."]}, "run_times": {"this_property": ["r²SCAN single point, 2 runs (10 atoms): 6 s (49 k-points) and 14 s (196 k-points) on 4 vCPUs.", "r²SCAN single point with band energies, 2 runs (10 atoms, 49 k-points): 8 s (bands at 3 k-points) and 13 s (bands at 28 k-points) on 4 vCPUs.", "r²SCAN+SOC single point with band energies, 5 runs (10 atoms, 49 k-points): from 15 s (bands at 24 k-points) to 72 s (bands at 159 k-points) on 16 vCPUs, summing to 3.4 min.", "BoltzTraP2, band interpolation and Boltzmann transport, 3 runs (10 atoms, 26 bands): from 20 s (194 irreducible k-points) to 62 s (370 irreducible k-points) on 4 vCPUs (AMD EPYC), summing to 2.0 min.", "Together these used 65 vCPU-minutes."]}}